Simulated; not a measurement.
{"formula": "Ba6SrPt", "space_group": "C2/m", "property": "electric field gradients and quadrupole couplings", "method": {"name": "r²SCAN", "program": "our DFT code", "known_error": "In our tests on 74 crystals, none a known magnet or with a U, 83 quadrupole couplings lay typically 10% from the measured ones, but small ones can be far off, and in four salts with nearly degenerate d orbitals Fe's Mössbauer splittings were mostly 1.6 to 3 times too large."}, "notes": ["The gradients are for atoms at rest. Vzz is the tensor's principal value of largest size. A coupling is the size of eQVzz/h, for the isotope's tabulated quadrupole moment Q (Stone, IAEA, INDC(NDS)-0833, 2021). A site's number counts its element's sites in the structure's order. The gradients are calculated with harder PAW data than usual, which can change the gradients at elements other than Pt by about a tenth.", "Spin–orbit coupling is left out, which can move the gradients at and beside Pt. In our tests it moved some heavy elements' by next to nothing, and Bi's in Bi₂Se₃ by over half.", "The gradient at Pt is what is left of large parts that cancel. In our repeats of gradients over 0.3 × 10²¹ V/m² that passed our other checks, our DFT code's and VASP's sizes differed by over a quarter at 3 of 36 sites of Pd and 12 of 55 of Pt.", "The remaining notes are on the crystal's structure and ground state.", "r²SCAN can give a metal moments that are too large, or that the real one lacks, and can choose the wrong order."], "caution": "Some of these results are doubtful; see the notes after them.", "values": {"sites": {"Ba1": {"Vzz_1e21_V_per_m2": -7.59, "asymmetry": 0.05, "isotope": "137Ba", "quadrupole_coupling_size_MHz": 43.3, "highest_NQR_line_MHz": 21.7}, "Ba2": {"Vzz_1e21_V_per_m2": 5.91, "asymmetry": 0.27, "isotope": "137Ba", "quadrupole_coupling_size_MHz": 33.7, "highest_NQR_line_MHz": 17.1}, "Sr": {"Vzz_1e21_V_per_m2": -1.58, "asymmetry": 0.75, "isotope": "87Sr", "quadrupole_coupling_size_MHz": 11.7, "highest_NQR_line_MHz": 1.85}}}, "structure": {"cell": {"a": 10.776, "b": 12.22, "c": 7.716, "beta": 110.62}, "sites": [["Ba", "4i", 0.2323, 0, 0.6345], ["Ba", "8j", 0.0961, 0.3264, 0.7918], ["Sr", "2a", 0, 0, 0], ["Pt", "2b", 0, 0.5, 0]], "relaxed_in": "r²SCAN", "starting_structure": "a calculated one from the Alexandria database"}, "ground_state": {"method": "r²SCAN", "program": "our DFT code", "energy_above_hull_meV_per_atom": 72, "magnetic_order": "ferromagnetic", "kind_of_order_is_decided_in_this_method": false}, "notes_on_the_results": {"notes": ["The run for the nuclei lost most of the crystal's weak moments, so its values aren't those of the magnetic state.", "At Ba1, Ba2 and Sr, a coarser mesh of k-points may change the gradient by up to a quarter, or by 0.04 × 10²¹ V/m² where it is small.", "The remaining notes are on the crystal's structure and ground state.", "The magnetic order is undecided, since no order with opposed spins was tried."]}, "run_times": {"this_property": ["Our DFT code, r²SCAN single point with electric field gradients, 2 runs (8 atoms, spin-polarised, 800 eV cutoff): 14 min (486 k-points) and 26 min (864 k-points) on 16 vCPUs (AMD EPYC).", "Our DFT code, r²SCAN single point, 2 runs (8 atoms, 200 k-points, spin-polarised): 3.0 to 3.4 min each on 16 vCPUs (AMD EPYC).", "Together these used 12 vCPU-hours."]}}